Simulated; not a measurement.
{"formula": "HfTi5Pt6", "space_group": "Cmmm", "property": "plasma frequency and Fermi velocity", "method": {"name": "r²SCAN", "program": "The DFT code and BoltzTraP2 26.3.1", "known_error": "In our tests on 28 metals, its plasma frequencies missed the measured ones by 13% in the median and were mostly too high, most of all in the magnets Fe and FeSn, at 1.7 and 2.6 times the measured."}, "notes": ["The sums over the Fermi surface are at 300 K, without spin–orbit coupling. The plasma frequency is Drude's, unscreened. All electrons are taken to have one mean free path λ, which isn't calculated. Correlations that make electrons heavier are left out.", "These are the figures of the magnetic order that is given, and can change much with that order.", "The remaining notes are on the crystal's structure and ground state.", "r²SCAN can give a metal moments that are too large, or that the real one lacks, and can choose the wrong order."], "caution": "Some of these results are doubtful; see the notes after them.", "structure": {"cell": {"a": 4.019, "b": 12.06, "c": 7.808}, "sites": [["Hf", "2a", 0, 0, 0], ["Ti", "2d", 0, 0, 0.5], ["Ti", "4i", 0, 0.3247, 0], ["Ti", "4j", 0, 0.3339, 0.5], ["Pt", "4l", 0, 0.5, 0.2529], ["Pt", "8n", 0, 0.1674, 0.2544]], "relaxed_in": "r²SCAN", "starting_structure": "a calculated one from the Alexandria database"}, "values": {"plasma_frequency_eV": 5.03, "rms_fermi_velocity_1e5_m_per_s": 5.22, "resistivity_times_mean_free_path_1e-16_ohm_m2": 10.7, "lowest_plasma_frequency_eV": 4.44, "highest_plasma_frequency_eV": 5.89, "resistivity_times_mean_free_path_along_best_axis_1e-16_ohm_m2": 8.09, "resistivity_times_mean_free_path_along_worst_axis_1e-16_ohm_m2": 13.2, "spin_polarisation_of_current_percent": 5}, "ground_state": {"method": "r²SCAN", "program": "dft", "energy_above_hull_meV_per_atom": 53, "magnetic_order": "ferrimagnetic"}, "notes_on_the_results": {"notes": ["The plasma frequency is 5.89 eV along c, 4.63 along a and 4.44 along b, with a root mean square of 5.03.", "The resistivity times λ is 8.09 × 10⁻¹⁶ Ω m² along c, 12.5 along a and 13.2 along b, with a harmonic mean of 10.7.", "The mean plasma frequency is 3.65 eV for the majority spin and 3.46 eV for the minority spin, which add in squares. In these sums the two spins have 0.30 and 0.26 states per eV and atom, with root-mean-square velocities of 5.20 and 5.24 × 10⁵ m/s. With one relaxation time, the current's spin polarisation is 5%, in favour of the majority spin.", "A check of the slopes at some points suggests that the interpolation makes the plasma frequency about 5% too low."]}, "run_times": {"this_property": ["r²SCAN single point with band energies, 41 runs (12 atoms, 576 k-points, spin-polarised): from 25 s (bands at 81 k-points) to 2.2 min (bands at 459 k-points) on 16 vCPUs, summing to 38 min.", "BoltzTraP2, band interpolation and Boltzmann transport, 4 runs (12 atoms): from 10 s (17 bands, 81 irreducible k-points) to 32 s (22 bands, 1,254 irreducible k-points) on 4 vCPUs (AMD EPYC), summing to 79 s.", "BoltzTraP2, band interpolation and Boltzmann transport, 2 runs (12 atoms, 22 bands): 52 s (3,474 irreducible k-points) and 5.8 min (9,638 irreducible k-points) on 32 vCPUs (AMD EPYC).", "Together these used 14 vCPU-hours."]}}